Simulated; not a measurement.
{"fragment": "Al", "formula": "Al", "face": "D0₂₃-ZrAl₃(110)", "about": "Part of a network of reactions for the thermal atomic layer deposition of ZrAl3 on itself. The slab was cut from the crystal at rev-vdW-DF2's lattice (a = 4.007, c = 17.296 Å), and is 8.6 Å thick, with its lowest 57% of atoms held and Al outermost. In rev-vdW-DF2 it had the lowest surface energy of 26 endings of 5 low-index faces that aren't polar, each in its smallest cell, at chemical potentials midway between those of the film's equilibria with its two neighbouring solids. In rev-vdW-DF2's tests of this slab with Cl, CO and an adatom, a finer k-mesh than the energies' moved an energy of adsorption by up to 0.03 eV (1.9%), a wider cell (where the site was the same) by 0.01 eV (0.7%), and more held layers by 0.05 eV (3.6%), where the percentages are of those energies' mean size. The film is taken to be this form of the crystal, though it may grow in another, or be amorphous.", "method": "Plane-wave PAW DFT. rev-vdW-DF2 made the structures and vibrations, from starts that learned potentials proposed, and r²SCAN+rVV10, optB88-vdW and RPBE are single points on those structures. optB88-vdW is close kin to rev-vdW-DF2, so their agreement shows little, and RPBE has no dispersion, so it binds large fragments too weakly. A star marks what is adsorbed. Each fragment is alone in its cell on a clean face, where a film that grows is crowded and rough. Energies are electronic, with no zero-point energy unless they say so. The slab is Al66Zr18, with its lowest 48 atoms held, in a cell of 1.47 nm² by 22.5 Å, with a dipole correction. Its k-mesh is 2×2 shifted for structures and 3×3 shifted for energies, which are extrapolated from a Gaussian smearing of 0.2 eV. Each energy had a search for lower electronic states. rev-vdW-DF2's also tested for a magnet, and the other methods have spin only where it found one. Free molecules and solids were relaxed in rev-vdW-DF2 too, in cells and meshes of their own, and each method has one cutoff for them and the slab. Atoms count as bonded within 1.22 times the sum of their covalent radii plus 0.1 Å, and hollows of different stacking aren't told apart. Wavenumbers are with the slab held still, so by the reduced mass the stretch of a bond to one of its atoms is too low, by up to about half where that atom is much the lighter.", "search": "The learned potential PET-MAD relaxed 32 starts, which were made by docking it at random sites. Another learned potential relaxed 48 more starts. DFT relaxed 2 of the proposed structures.", "known_errors": ["Against 9 binding energies of H, O and small molecules on Ru, Rh and Ir, derived from measurements, the mean absolute error was 0.33 eV (29% of the mean size) in rev-vdW-DF2, 0.49 (43%) in r²SCAN+rVV10, 0.33 (29%) in optB88-vdW and 0.29 (25%) in RPBE. In rev-vdW-DF2, all of them were too strong. RPBE's error is mostly that of NH₃ and two alkanes, which it binds too weakly or not at all. In rev-vdW-DF2, 7 differences between them of over 0.2 eV (0.61 on average) were 25% off, and 100% had the right sign. So rev-vdW-DF2 missed our pass mark (0.2 eV and 25%, with differences under 50% off and 85% right in sign). Trends between faces are barely tested. No measured case had a halogen, a precursor or a large ligand, or was on Mo or a compound.", "A random 75 early fragments were searched again, about three times as hard and from another seed. In rev-vdW-DF2 that found a state over 0.1 eV lower (3% of a mean formation energy) in 6 of them, by at most 0.8 eV. The larger ones among them had had about 50 to 65 starts on PET-MAD, where later ones have 112."], "formation_energy_eV": {"reaction": "Al(solid) → Al*", "rev-vdW-DF2": 0.01, "r²SCAN+rVV10": 0.05, "optB88-vdW": 0.0, "RPBE": 0.0, "range": "0.05 eV, of values near zero (0.05 eV without RPBE)", "signs": "too near zero to tell"}, "in_rev-vdW-DF2": {"bonded": "Al to 5 Al", "bonds_to_the_slab_Å": {"Al1–Al(s)": [2.62, 2.78, 2.78, 2.88, 2.88]}, "bader_charge_e": 0.02, "work_function_eV": {"clean": 4.21, "with_it": 4.25}, "largest_move_of_a_slab_atom_Å": 0.43, "wavenumbers_cm-1": "102 198 204", "structure_Å": "Al1 0.00 0.00 1.08; Al(s) -0.02 0.02 -1.54; Al(s) -2.53 0.50 0.04; Al(s) -0.54 2.52 0.04; Al(s) 0.55 -2.51 -0.22; Al(s) 2.52 -0.50 -0.23"}, "run_times": ["a search for a fragment's poses with the learned potential PET-MAD (85 atoms): 116 s on 16 vCPUs (Intel Xeon).", "relaxations with a learned potential, and not DFT (85 atoms): 6 s on one shared H100.", "rev-vdW-DF2 relaxation of a slab, 3 runs (84 to 85 atoms): 34 to 108 s each on 16 vCPUs (AMD EPYC, Intel Xeon).", "rev-vdW-DF2 single point on a slab, with a search for lower electronic states, 3 runs (84 to 85 atoms): 20 to 526 s each on 16 vCPUs (AMD EPYC, Intel Xeon).", "r²SCAN+rVV10 single point on a slab, with a search for lower electronic states, 2 runs (84 to 85 atoms): 74 to 103 s each on 16 vCPUs (AMD EPYC).", "optB88-vdW single point on a slab, with a search for lower electronic states, 2 runs (84 to 85 atoms): 46 to 95 s each on 16 vCPUs (Intel Xeon).", "RPBE single point on a slab, with a search for lower electronic states, 2 runs (84 to 85 atoms): 25 to 26 s each on 16 vCPUs (AMD EPYC).", "rev-vdW-DF2 force constants of an adsorbate by finite differences in the DFT code (85 atoms): 59 s on 16 vCPUs (AMD EPYC)."]}